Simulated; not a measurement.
{"formula": "Na2CaIrO4", "space_group": "P2/m", "property": "relaxed structure and formation energy", "method": {"name": "r²SCAN", "program": "Our DFT code, and our DFT code for spin–orbit coupling, in r²SCAN's locally collinear form", "known_error": "On oxides and halides in our tests, it missed measured formation enthalpies by 0.07 eV per atom and volumes by 1% on average. Its competing phases and elements may have used any of our builds. Put on one zero, their energies agreed within 0.13 meV per atom in nine of ten, but about one magnetic run in fifty ended in another state."}, "notes": ["A learned potential took the relaxation's first steps, and DFT finished it. No distortion of lower symmetry was looked for, except any that an order of spins or orbitals brings, so the crystal may be unstable against one.", "The values with spin–orbit coupling rest on a further run, with no atom moved and the spins started along c. All the others leave it out. In our tests on six compounds, our DFT code and VASP differed by 0.01 eV per atom on average in the coupling's effect on the formation energy.", "The hull is built from a list of measured and predicted phases of these elements, in the same method. Most of those were relaxed by a learned potential and then loosely by DFT, which in a few left the potential's cell as it was.", "In our tests the cohesive energies of 22 transition metals missed by 0.4 eV per atom on average, and a compound carries its elements' errors in proportion.", "A label such as Na1 counts that element's sites, in the structure's order.", "The formation energy is relative to bcc Na, fcc Ca, fcc Ir and O₂ molecules.", "Our list of phases has no other structure of this formula, so none was compared.", "Its two gaps alone don't show whether spin–orbit coupling has inverted the bands.", "Without a U, r²SCAN can turn an insulating oxide or halide with moments into a metal.", "The magnetic orders were compared without spin–orbit coupling, which is strong on Ir, and can change which is lowest.", "r²SCAN can give a metal moments that are too large, or that the real one lacks, and can choose the wrong order."], "caution": "Some of these results are doubtful; see the notes after them.", "values": {"formation_energy_eV_per_atom": -1.8, "energy_above_hull_meV_per_atom": 47, "cohesive_energy_eV_per_atom": 4.64, "band_gap_eV": 0.0, "states_at_fermi_level_per_eV_per_atom": 0.21, "unenhanced_sommerfeld_coefficient_mJ_per_K2_per_mol_of_atoms": 0.5, "density_g_per_cm3": 5.93, "volume_Å3_per_atom": 11.97, "magnetic_order": "antiferromagnetic", "kind_of_order_is_decided_in_this_method": false, "net_moment_μB_per_formula_unit": 0.0, "formation_energy_with_spin_orbit_eV_per_atom": -1.818, "band_gap_with_spin_orbit_eV": 0.14, "dimensions_of_bonding": 3, "is_polar": false, "nearest_neighbours_Å": {"Ir–O": 2.05, "Ca–O": 2.28, "Na–O": 2.31}, "neighbours": {"Na1": "6 O (2 at 2.51 and 4 at 2.54 Å) [NaO₆ octahedron, angles 80 to 100°]", "Na2": "6 O (2 at 2.31 and 4 at 2.33 Å) [NaO₆ octahedron, angles 77 to 103°]", "Ca": "6 O (4 at 2.28 and 2 at 2.29 Å) [CaO₆ octahedron, angles 80 to 100°]", "Ir": "6 O (2 at 2.05 and 4 at 2.07 Å) [IrO₆ octahedron, angles 77 to 103°]", "O1": "1 Ir at 2.05 Å, 2 Ca at 2.28 Å and 3 Na (2 at 2.33 and 1 at 2.51 Å)", "O2": "2 Ir at 2.07 Å (103° apart), 1 Ca at 2.29 Å and 3 Na (1 at 2.31 and 2 at 2.54 Å)"}, "shortest_distances_of_other_pairs_Å": {"Na–Na": 3.2, "Ca–Ir": 3.2, "Na–Ca": 3.24, "Na–Ir": 3.24, "Ca–Ca": 3.25, "Ir–Ir": 3.25}, "lowest_mixture_of_other_formulas": [{"formula": "Na3IrO4", "space_group": "C2/m", "share_of_atoms": 0.667, "formation_energy_eV_per_atom": -1.464, "structure_is_from": "our own calculations"}, {"formula": "CaO", "space_group": "Fm-3m", "share_of_atoms": 0.191, "formation_energy_eV_per_atom": -3.219, "structure_is_from": "the Materials Project"}, {"formula": "Ca5Ir3O12", "space_group": "P-62m", "share_of_atoms": 0.119, "formation_energy_eV_per_atom": -2.159, "structure_is_from": "OQMD"}, {"formula": "Ir", "share_of_atoms": 0.024}], "energy_above_that_mixture_meV_per_atom": 47}, "structure": {"cell": {"a": 5.503, "b": 3.252, "c": 5.666, "beta": 109.13}, "sites": [["Na", "1a", 0, 0, 0], ["Na", "1e", 0.5, 0.5, 0], ["Ca", "1f", 0, 0.5, 0.5], ["Ir", "1g", 0.5, 0, 0.5], ["O", "2m", 0.2701, 0, 0.7198], ["O", "2n", 0.3023, 0.5, 0.3012]], "relaxed_in": "r²SCAN", "before_relaxation": {"source": "a calculated one from the Alexandria database", "space_group": "P2/m", "cell": {"a": 5.56, "b": 3.292, "c": 5.756, "beta": 109.09}, "sites": [["Na", "1a", 0, 0, 0], ["Na", "1e", 0.5, 0.5, 0], ["Ca", "1f", 0, 0.5, 0.5], ["Ir", "1g", 0.5, 0, 0.5], ["O", "2m", 0.269, 0, 0.7183], ["O", "2n", 0.3025, 0.5, 0.3023]]}}, "notes_on_the_results": {"notes": ["The states at the Fermi level are averaged over about 0.1 eV. Its bands overlap so little that this average may be what gives it most of them, so they and the Sommerfeld coefficient are only rough.", "Through its 6 O, Na1 shares edges with 6 Na, 4 Ca and 2 Ir, and corners with 6 Ir. Through its 6 O, Na2 shares edges with 6 Na, 2 Ca and 4 Ir, and corners with 6 Ca. Through its 6 O, Ca shares edges with 6 Na, 2 Ca and 4 Ir, and corners with 6 Na. Through its 6 O, Ir shares edges with 6 Na, 4 Ca and 2 Ir, and corners with 6 Na.", "The magnetic order is undecided, since the lowest states are too close to rank with confidence.", "It has no gap, as the valence and conduction bands overlap, by at least 0.06 eV.", "The run with the coupling has a gap of 0.14 eV, and the ground state has none without it, where one under 0.05 eV counts as none. The spins' common axis was held where it started, and another may be lower in energy.", "With spin–orbit coupling, Ir's spin density can point many ways within each atom, and r²SCAN has no unique form for that. The run with it takes the locally collinear form, which follows the spin's direction at each point. The gap and Ir's spin can depend strongly on that choice, and on the code. The projected form, which is our DFT code's default and takes only the spin along one axis, tends to give narrower gaps, and the multicollinear form wider ones. None is known to be the most accurate. We haven't tested this form's energies or densities of states against another code."]}, "run_times": {"relaxation_and_ground_state": ["The learned potential PET-MAD, first guess at the structure, which DFT may not use (8 atoms): 10 s on 4 vCPUs (AMD EPYC).", "Our DFT code, r²SCAN single point, 8 runs (8 atoms): from 8 s (288 k-points, spin-polarised, light settings) to 21 s (294 k-points, spin-polarised, light settings) on 4 vCPUs, summing to 2.2 min.", "Our DFT code, r²SCAN single point, 13 runs (spin-polarised): from 8 s (16 atoms, 140 k-points, light settings) to 31 s (16 atoms, 486 k-points) on 16 vCPUs, summing to 3.0 min.", "Our DFT code, r²SCAN relaxation (8 atoms, 384 k-points, spin-polarised, 5 steps): 10 s on 16 vCPUs (Intel Xeon).", "Our DFT code, r²SCAN single point with band energies, 3 runs (16 atoms, 486 k-points, spin-polarised): from 30 s (bands at 63 k-points) to 43 s (bands at 328 k-points) on 16 vCPUs (Intel Xeon), summing to 1.8 min.", "Our DFT code, r²SCAN single point with band energies (16 atoms, 120 k-points, bands at 14 k-points, with the density of states on a finer mesh, spin-polarised): 2.4 min on 4 vCPUs (Intel Xeon).", "Our DFT code, r²SCAN+SOC single point with band energies (16 atoms, 120 k-points, bands at 14 k-points, with a search for the band edges over many further k-points, with the density of states on a finer mesh): 17 min on 4 vCPUs (AMD EPYC).", "Together these used 2.8 vCPU-hours."]}}